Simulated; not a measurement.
{"material": "amorphous HfSiO₄ on monolayer WSe₂", "family": "amorphous insulators on monolayer channels", "design": {"channel": "WSe2", "host": "Hf", "guest": "Si", "share": 0.5, "nitrogen": 0}, "what": "one periodic stack of amorphous HfSiO₄ and monolayer WSe₂, with two interfaces", "formula": "Hf21W12H8O88Se24Si21", "method": "A stack is periodic, with one perfect trigonal prismatic sheet of 12 formula units between the two faces of a film of the insulator. The film was melted and quenched alone by the learned potential PET-MAD, with every mass set to 25 u, and four hydrogens on each face, which extra anions balance (two H₂O in an oxide). Restraints kept it within 21 Å, the anions apart, and each hydrogen on an anion near its face. That potential, with D3's dispersion, laid the sheet on the film and set the stack's height. Then r²SCAN+rVV10 relaxed its atoms for up to about eight steps at Γ, and r²SCAN at one other k-point lined up the sheet and the film's middle by the potentials at their atoms. The insulator's edges are medians over 6 cells of the glass alone, which PET-MAD quenched and r²SCAN relaxed. They are from PBE0 with 1/ε∞ of exact exchange, in one snapshot of PET-MAD's zero-point and 300 K vibrations. The sheet is cut from the 2H crystal, as r²SCAN+rVV10 relaxes that. Its edges are the free sheet's in HSE06, each moved as spin–orbit coupling moves r²SCAN's. The code is our DFT code, but for the crystal, the spin–orbit shifts and the glass's ε∞, which are VASP's.", "check_against_measurements": {"summary": "This method failed its check, against 20 barriers for holes by photoemission on MoS₂ and WS₂ of one or more layers. A change of insulator was 1.31 eV off (root mean square), where 0.5 was allowed and predicting no change gives 1.28. The values were 1.0 eV off, and the worst, one each of TiO₂ and ZnO, 2.5 eV. Three changes of channel on silica were 0.95 eV off, against 0.57. Six conduction edges by internal photoemission were from 0.4 eV too low to 1.4 eV too high. These figures are from before hydrogen was tethered to the anions in the melt. The channel's gap, which the barrier for electrons subtracts, is unchecked, as are the density, the permittivity and the bonds.", "properties": {}}, "caveats": ["The barriers rest on the dipoles of the film's faces, which the potential and the assumed amount of hydrogen set, and the standard errors leave that out. The potential feels no long-range field, and nothing keeps a film unpolarised. So a stack's barriers are for the film's middle, between faces whose own can differ by 2 eV. An insulator that is grown on a sheet may meet it quite differently, and its screening of the sheet's gap isn't included.", "A stack has a gap if r²SCAN gives it over 0.3 eV at its one k-point. The others are averaged in, and the mean is unsound if they are the majority.", "By our own rule, a cell is partly crystallised if its cations' strongest Bragg peak is over half a perfect crystal's. Glassy ones have 0.15 to 0.4 of it, and some lie between.", "The hybrid's gaps of these glasses can miss those of real films by about 2 eV either way. Silica's is 9.9 eV against a measured 8.9 (Afanas'ev and Stesmans, 2000).", "The quick quench leaves defects in some films, such as molecules of water, or silicon with under four anions."], "against_photoemission": "This very pair wasn't compared. In the check's SiO₂ on multilayer WSe₂, the insulator's conduction edge over the channel's valence edge is 0.41 eV below one group's measured value. This design may miss by another amount.", "this_stack": {"electron_barrier_ev": 1.634, "hole_barrier_ev": 4.164, "r2scan_gap_at_one_k_point_ev": 2.299}, "mean_of_all_stacks": {"electron_barrier_ev": 1.395, "hole_barrier_ev": 4.403, "percent_with_a_gap": 100.0}, "partly_crystallised": false, "strongest_bragg_peak_of_the_cations": 0.225, "closest_pair_across_without_hydrogen": {"atoms": "Se–O", "angstrom": 3.07}, "hydrogens_on_no_anion": 0, "oxygens_with_two_or_more_hydrogens": 0, "silicons_with_under_four_anions": 0, "quench_ps": 13.8, "structure_from_learned_potential": {"lattice_angstrom": [[11.424, 0.0, 0.0], [-5.712, 9.894, 0.0], [0.0, 0.0, 27.535]], "sites_fractional": [["W", 0.1759, 0.6739, 0.0658], ["Se", 0.844, 0.3421, 0.0056], ["Se", 0.8436, 0.3423, 0.1262], ["W", 0.3438, 0.0102, 0.0657], ["Se", 0.0099, 0.6749, 0.0056], ["Se", 0.0103, 0.6752, 0.1264], ["W", 0.1772, 0.1756, 0.0658], ["Se", 0.8429, 0.8411, 0.0059], ["Se", 0.8431, 0.8415, 0.1267], ["W", 0.3437, 0.5083, 0.0665], ["Se", 0.0096, 0.1745, 0.0058], ["Se", 0.01, 0.175, 0.1261], ["W", 0.5107, 0.8415, 0.0658], ["Se", 0.1777, 0.5077, 0.0061], ["Se", 0.1766, 0.5088, 0.1267], ["W", 0.5102, 0.3423, 0.0661], ["Se", 0.1763, 0.0079, 0.0061], ["Se", 0.1769, 0.0097, 0.1257], ["W", 0.6761, 0.6746, 0.0664], ["Se", 0.3437, 0.3421, 0.0056], ["Se", 0.3431, 0.3413, 0.1267], ["W", 0.8424, 0.0075, 0.0661], ["Se", 0.5099, 0.6742, 0.0057], ["Se", 0.5097, 0.6755, 0.1269], ["W", 0.6768, 0.1755, 0.066], ["Se", 0.3432, 0.8415, 0.0055], ["Se", 0.3428, 0.8426, 0.1247], ["W", 0.8431, 0.5086, 0.066], ["Se", 0.5106, 0.176, 0.0054], ["Se", 0.5101, 0.1757, 0.1264], ["W", 0.0095, 0.8415, 0.0662], ["Se", 0.6766, 0.5086, 0.0057], ["Se", 0.6766, 0.5081, 0.1269], ["W", 0.0103, 0.3423, 0.0661], ["Se", 0.6768, 0.0085, 0.0057], ["Se", 0.676, 0.0084, 0.1264], ["O", 0.7835, 0.2964, 0.528], ["Hf", 0.1699, 0.5402, 0.8298], ["Si", 0.0312, 0.1257, 0.2836], ["O", 0.0334, 0.3643, 0.4755], ["Si", 0.0665, 0.7605, 0.5401], ["Hf", 0.8805, 0.3867, 0.4661], ["Hf", 0.4129, 0.0005, 0.5174], ["Si", 0.1854, 0.2662, 0.6841], ["Hf", 0.4301, 0.7062, 0.2894], ["Si", 0.3018, 0.4145, 0.7762], ["O", 0.5664, 0.4554, 0.6881], ["O", 0.2004, 0.4587, 0.5512], ["O", 0.6847, 0.1638, 0.3198], ["O", 0.3447, 0.8121, 0.3241], ["O", 0.4992, 0.2536, 0.7729], ["O", 0.3474, 0.7844, 0.2365], ["O", 0.4651, 0.8949, 0.6575], ["O", 0.737, 0.966, 0.5122], ["Si", 0.8822, 0.0287, 0.5384], ["O", 0.795, 0.255, 0.4156], ["O", 0.423, 0.1318, 0.5848], ["O", 0.0174, 0.5382, 0.7932], ["O", 0.806, 0.103, 0.7251], ["O", 0.5351, 0.986, 0.5656], ["Hf", 0.1961, 0.5166, 0.6804], ["O", 0.5419, 0.7019, 0.4684], ["O", 0.7491, 0.216, 0.6228], ["O", 0.4875, 0.0666, 0.2474], ["O", 0.6854, 0.6849, 0.5321], ["O", 0.0304, 0.7917, 0.4873], ["O", 0.3959, 0.3377, 0.3574], ["O", 0.71, 0.6652, 0.6228], ["O", 0.067, 0.3044, 0.6813], ["O", 0.0115, 0.8787, 0.829], ["Hf", 0.6162, 0.116, 0.3998], ["Hf", 0.2918, 0.4164, 0.3195], ["Hf", 0.3056, 0.9254, 0.2719], ["O", 0.9295, 0.7185, 0.5719], ["O", 0.61, 0.1685, 0.6978], ["O", 0.093, 0.6025, 0.3602], ["O", 0.253, 0.1056, 0.4186], ["O", 0.2389, 0.2795, 0.741], ["Si", 0.9414, 0.5221, 0.7428], ["O", 0.4321, 0.5401, 0.2741], ["Hf", 0.1333, 0.9863, 0.3691], ["Si", 0.1588, 0.9606, 0.8528], ["O", 0.519, 0.7325, 0.5966], ["O", 0.7833, 0.7139, 0.4467], ["O", 0.422, 0.2137, 0.5039], ["O", 0.0948, 0.6331, 0.539], ["O", 0.1568, 0.9049, 0.7414], ["O", 0.3608, 0.0684, 0.6702], ["O", 0.1527, 0.1223, 0.6633], ["Hf", 0.5312, 0.0806, 0.6349], ["O", 0.1581, 0.8465, 0.3299], ["Si", 0.4453, 0.2368, 0.3354], ["O", 0.1336, 0.3853, 0.3632], ["O", 0.2693, 0.0763, 0.8131], ["Si", 0.124, 0.5327, 0.5733], ["O", 0.4614, 0.4775, 0.7826], ["Si", 0.3957, 0.2511, 0.5582], ["O", 0.8966, 0.5599, 0.4444], ["O", 0.5184, 0.2219, 0.3841], ["O", 0.9748, 0.415, 0.5928], ["Hf", 0.5133, 0.5277, 0.6355], ["O", 0.2684, 0.5301, 0.7516], ["O", 0.5635, 0.4773, 0.4603], ["O", 0.1244, 0.8395, 0.6488], ["Hf", 0.4077, 0.771, 0.7543], ["O", 0.0021, 0.0194, 0.2383], ["O", 0.4099, 0.825, 0.4944], ["O", 0.6131, 0.8476, 0.2803], ["O", 0.9368, 0.3895, 0.3116], ["O", 0.4072, 0.637, 0.3629], ["Hf", 0.3741, 0.0773, 0.745], ["O", 0.2362, 0.1858, 0.569], ["Hf", 0.559, 0.8234, 0.5307], ["O", 0.7832, 0.4043, 0.7406], ["Si", 0.0908, 0.4771, 0.3321], ["O", 0.0096, 0.0902, 0.5031], ["Si", 0.5303, 0.7998, 0.65], ["O", 0.3287, 0.7167, 0.82], ["Si", 0.7398, 0.9388, 0.7231], ["O", 0.9776, 0.6734, 0.7212], ["O", 0.1153, 0.5405, 0.8962], ["O", 0.2166, 0.3919, 0.8261], ["O", 0.2782, 0.7958, 0.4129], ["O", 0.1745, 0.2608, 0.2768], ["O", 0.7545, 0.2621, 0.2426], ["O", 0.3202, 0.091, 0.3184], ["O", 0.4428, 0.6652, 0.6832], ["O", 0.4206, 0.9468, 0.7637], ["O", 0.0273, 0.0481, 0.3326], ["O", 0.16, 0.0524, 0.8981], ["O", 0.3032, 0.4093, 0.6576], ["O", 0.4854, 0.3985, 0.5815], ["Hf", 0.4373, 0.7612, 0.4178], ["O", 0.0007, 0.8137, 0.3983], ["Hf", 0.1351, 0.2927, 0.5089], ["O", 0.5315, 0.0851, 0.4634], ["Si", 0.8353, 0.2449, 0.2899], ["Hf", 0.6082, 0.4471, 0.7558], ["Si", 0.1365, 0.7893, 0.7018], ["O", 0.2253, 0.7155, 0.7114], ["O", 0.2065, 0.6139, 0.6207], ["O", 0.2186, 0.8671, 0.8718], ["Hf", 0.405, 0.291, 0.4383], ["O", 0.6072, 0.8552, 0.7566], ["Si", 0.8515, 0.2715, 0.575], ["O", 0.1674, 0.9013, 0.2263], ["Hf", 0.9277, 0.7984, 0.7664], ["Hf", 0.8086, 0.2586, 0.6961], ["O", 0.5569, 0.2951, 0.2915], ["Si", 0.6093, 0.1957, 0.2712], ["Si", 0.2111, 0.7581, 0.36], ["O", 0.2811, 0.3432, 0.4644], ["O", 0.8703, 0.9097, 0.5754], ["O", 0.9936, 0.4603, 0.7003], ["O", 0.8562, 0.9027, 0.7369], ["Si", 0.6412, 0.6333, 0.4746], ["O", 0.208, 0.5369, 0.2908], ["Si", 0.9262, 0.7145, 0.4428], ["O", 0.9098, 0.1679, 0.5678], ["O", 0.9014, 0.1521, 0.2819], ["O", 0.5818, 0.9287, 0.3949], ["O", 0.6879, 0.8904, 0.6667], ["Hf", 0.2155, 0.0266, 0.6198], ["O", 0.2068, 0.903, 0.555], ["O", 0.7713, 0.6233, 0.7793], ["Si", 0.8011, 0.7434, 0.5766], ["H", 0.7094, 0.9045, 0.2835], ["H", 0.1006, 0.9299, 0.2293], ["H", 0.3643, 0.7922, 0.202], ["H", 0.992, 0.0523, 0.2072], ["H", 0.0939, 0.0808, 0.8975], ["H", 0.328, 0.1634, 0.8277], ["H", 0.102, 0.6057, 0.9137], ["H", 0.271, 0.8413, 0.8511]]}, "structure_after_r2scan": {"lattice_angstrom": [[11.424, 0.0, 0.0], [-5.712, 9.894, 0.0], [0.0, 0.0, 27.535]], "sites_fractional": [["W", 0.2013, 0.6891, 0.0654], ["Se", 0.869, 0.357, 0.0048], ["Se", 0.869, 0.3573, 0.1263], ["W", 0.3693, 0.0252, 0.0655], ["Se", 0.0354, 0.6901, 0.0047], ["Se", 0.0355, 0.6901, 0.1263], ["W", 0.2026, 0.1905, 0.0653], ["Se", 0.869, 0.8567, 0.005], ["Se", 0.869, 0.8565, 0.1261], ["W", 0.3691, 0.5237, 0.0659], ["Se", 0.0353, 0.1902, 0.0049], ["Se", 0.0355, 0.1903, 0.126], ["W", 0.5366, 0.8569, 0.0653], ["Se", 0.2029, 0.523, 0.0052], ["Se", 0.2021, 0.5236, 0.1266], ["W", 0.5356, 0.3571, 0.0657], ["Se", 0.203, 0.0236, 0.0052], ["Se", 0.2026, 0.0251, 0.126], ["W", 0.7018, 0.69, 0.0657], ["Se", 0.3691, 0.3573, 0.0049], ["Se", 0.3687, 0.3567, 0.1265], ["W", 0.8683, 0.0233, 0.0655], ["Se", 0.5354, 0.6898, 0.0049], ["Se", 0.5356, 0.6905, 0.1266], ["W", 0.7024, 0.1904, 0.0657], ["Se", 0.3689, 0.8571, 0.005], ["Se", 0.3691, 0.8576, 0.1247], ["W", 0.8689, 0.5236, 0.0655], ["Se", 0.5359, 0.1908, 0.0049], ["Se", 0.5361, 0.1911, 0.1265], ["W", 0.0363, 0.8572, 0.0656], ["Se", 0.702, 0.5236, 0.005], ["Se", 0.7022, 0.5235, 0.1263], ["W", 0.0355, 0.3573, 0.0656], ["Se", 0.7023, 0.0238, 0.0048], ["Se", 0.7022, 0.0236, 0.1264], ["O", 0.7791, 0.2931, 0.5285], ["Hf", 0.1632, 0.5378, 0.8293], ["Si", 0.0251, 0.1201, 0.2842], ["O", 0.0285, 0.36, 0.4778], ["Si", 0.0587, 0.7556, 0.54], ["Hf", 0.876, 0.3811, 0.4664], ["Hf", 0.407, 0.9981, 0.5171], ["Si", 0.1781, 0.2646, 0.6832], ["Hf", 0.4205, 0.6992, 0.2894], ["Si", 0.2957, 0.413, 0.7752], ["O", 0.5584, 0.4528, 0.688], ["O", 0.2019, 0.46, 0.5503], ["O", 0.6774, 0.1567, 0.3207], ["O", 0.3359, 0.8038, 0.3254], ["O", 0.4955, 0.2532, 0.7723], ["O", 0.3358, 0.7749, 0.2368], ["O", 0.4616, 0.894, 0.6583], ["O", 0.7298, 0.9622, 0.5122], ["Si", 0.8751, 0.0244, 0.5386], ["O", 0.7903, 0.2465, 0.4169], ["O", 0.4141, 0.13, 0.5852], ["O", 0.0123, 0.5363, 0.7913], ["O", 0.7984, 0.1011, 0.7258], ["O", 0.529, 0.9849, 0.5659], ["Hf", 0.186, 0.5135, 0.6799], ["O", 0.5338, 0.6972, 0.4693], ["O", 0.7442, 0.2152, 0.6231], ["O", 0.4787, 0.0567, 0.2491], ["O", 0.6789, 0.6794, 0.5326], ["O", 0.0191, 0.7851, 0.4877], ["O", 0.3888, 0.3297, 0.3582], ["O", 0.7035, 0.6625, 0.6234], ["O", 0.0581, 0.3009, 0.6814], ["O", 0.0076, 0.8777, 0.828], ["Hf", 0.6117, 0.1095, 0.3999], ["Hf", 0.285, 0.4113, 0.321], ["Hf", 0.2954, 0.9159, 0.2719], ["O", 0.9222, 0.7124, 0.5725], ["O", 0.6026, 0.1664, 0.6976], ["O", 0.0841, 0.5943, 0.3615], ["O", 0.2458, 0.0973, 0.4196], ["O", 0.2346, 0.2784, 0.7397], ["Si", 0.9336, 0.5208, 0.7417], ["O", 0.4241, 0.534, 0.2755], ["Hf", 0.1264, 0.9795, 0.3692], ["Si", 0.153, 0.9612, 0.8533], ["O", 0.5142, 0.7317, 0.5968], ["O", 0.7735, 0.7066, 0.4465], ["O", 0.4179, 0.2098, 0.5038], ["O", 0.0893, 0.6297, 0.5388], ["O", 0.1512, 0.9032, 0.7405], ["O", 0.3532, 0.0639, 0.6699], ["O", 0.1468, 0.1218, 0.6616], ["Hf", 0.5246, 0.0784, 0.6347], ["O", 0.1489, 0.8379, 0.3303], ["Si", 0.4375, 0.2281, 0.3361], ["O", 0.1236, 0.3772, 0.3642], ["O", 0.265, 0.075, 0.813], ["Si", 0.1222, 0.5306, 0.5724], ["O", 0.4556, 0.4771, 0.7817], ["Si", 0.3908, 0.25, 0.5575], ["O", 0.8882, 0.5532, 0.4448], ["O", 0.511, 0.213, 0.3848], ["O", 0.9747, 0.4104, 0.5925], ["Hf", 0.5063, 0.5262, 0.6355], ["O", 0.2621, 0.5276, 0.75], ["O", 0.5531, 0.4713, 0.4616], ["O", 0.118, 0.8379, 0.648], ["Hf", 0.4017, 0.7695, 0.7535], ["O", 0.9947, 0.015, 0.2386], ["O", 0.402, 0.8219, 0.495], ["O", 0.6042, 0.8424, 0.2819], ["O", 0.9273, 0.3832, 0.3122], ["O", 0.3971, 0.6281, 0.364], ["Hf", 0.3683, 0.0766, 0.7448], ["O", 0.2306, 0.1879, 0.5668], ["Hf", 0.5517, 0.821, 0.5309], ["O", 0.7753, 0.4028, 0.7401], ["Si", 0.0811, 0.469, 0.333], ["O", 0.0029, 0.087, 0.5035], ["Si", 0.5265, 0.7985, 0.6503], ["O", 0.3224, 0.7135, 0.8187], ["Si", 0.7344, 0.9373, 0.7232], ["O", 0.9712, 0.6722, 0.7198], ["O", 0.1086, 0.5401, 0.8946], ["O", 0.2104, 0.39, 0.8249], ["O", 0.2681, 0.7885, 0.4139], ["O", 0.1694, 0.2548, 0.2788], ["O", 0.7459, 0.254, 0.2431], ["O", 0.3119, 0.082, 0.3201], ["O", 0.4398, 0.6638, 0.6835], ["O", 0.414, 0.9452, 0.7624], ["O", 0.0202, 0.0408, 0.333], ["O", 0.1524, 0.0536, 0.8976], ["O", 0.2945, 0.408, 0.6567], ["O", 0.4798, 0.3966, 0.5817], ["Hf", 0.4267, 0.7527, 0.4183], ["O", 0.9923, 0.8069, 0.3984], ["Hf", 0.133, 0.2883, 0.5099], ["O", 0.5274, 0.0812, 0.4639], ["Si", 0.8277, 0.2381, 0.2902], ["Hf", 0.6024, 0.4463, 0.7558], ["Si", 0.1305, 0.7875, 0.701], ["O", 0.219, 0.7135, 0.7105], ["O", 0.2038, 0.6129, 0.62], ["O", 0.2135, 0.8692, 0.8729], ["Hf", 0.3974, 0.2837, 0.4378], ["O", 0.6012, 0.8536, 0.7566], ["Si", 0.8473, 0.2681, 0.5755], ["O", 0.1604, 0.9038, 0.2284], ["Hf", 0.9241, 0.7979, 0.7658], ["Hf", 0.8008, 0.256, 0.6964], ["O", 0.5487, 0.2865, 0.2924], ["Si", 0.6012, 0.1871, 0.2717], ["Si", 0.2016, 0.7501, 0.3608], ["O", 0.2726, 0.3359, 0.4631], ["O", 0.8639, 0.9051, 0.5754], ["O", 0.9847, 0.459, 0.6986], ["O", 0.8512, 0.9016, 0.7369], ["Si", 0.6324, 0.6278, 0.4752], ["O", 0.1992, 0.5297, 0.2921], ["Si", 0.9166, 0.7074, 0.4426], ["O", 0.901, 0.1607, 0.5694], ["O", 0.8968, 0.1483, 0.2827], ["O", 0.5714, 0.9204, 0.3962], ["O", 0.6842, 0.8892, 0.6667], ["Hf", 0.209, 0.0243, 0.619], ["O", 0.1982, 0.8993, 0.5545], ["O", 0.768, 0.6224, 0.7785], ["Si", 0.7945, 0.7388, 0.5769], ["H", 0.7005, 0.8843, 0.2808], ["H", 0.0894, 0.9274, 0.2288], ["H", 0.3578, 0.7883, 0.2026], ["H", 0.9862, 0.0481, 0.2073], ["H", 0.0892, 0.0858, 0.8969], ["H", 0.3259, 0.1613, 0.8279], ["H", 0.099, 0.5986, 0.9173], ["H", 0.269, 0.8456, 0.8532]]}, "definitions": "The barrier for holes is the channel's valence edge less the insulator's, and that for electrons is the insulator's conduction edge less the channel's. By our own rule, the glass's valence edge passes over one filled level for every 20 anions, which in oxides usually puts it 0.2 to 0.7 eV under the highest, and with nitrogen can put it further. Its conduction edge passes over up to as many empty levels that are spread over fewer than ten atoms.", "run_times": ["r²SCAN and HSE06 on the channel in our DFT code, 2 runs (3 to 12 atoms): 24 to 45 s each on 16 vCPUs (AMD EPYC, Intel Xeon).", "melt, quench and vibrations of the glass with PET-MAD, 6 runs (108 atoms): 848 to 2,033 s each on 4 vCPUs (AMD EPYC, Intel Xeon).", "r²SCAN relaxation of the glass in our DFT code, 6 runs (108 atoms): 125 to 521 s each on 16 vCPUs (AMD EPYC, Intel Xeon).", "levels of the glass in our DFT code, once with HSE06 and twice with dielectric-dependent PBE0, 6 runs (108 atoms): 339 to 556 s each on 16 vCPUs (AMD EPYC).", "melt and quench of the film with PET-MAD, 16 runs (138 atoms): 853 to 2,186 s each on 4 vCPUs (AMD EPYC, Intel Xeon).", "relaxation of the sheet on the film with PET-MAD and D3, 16 runs (174 atoms): 344 to 822 s each on 4 vCPUs (AMD EPYC).", "r²SCAN+rVV10 relaxation of the stack in our DFT code, 16 runs (174 atoms): 112 to 174 s each on 16 vCPUs (AMD EPYC)."]}